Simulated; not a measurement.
{"formula": "Co2RuGaC", "space_group": "P4/mmm", "property": "altermagnetism and spin splitting", "method": {"name": "r²SCAN", "program": "dft", "known_error": "Its classing of a given order agreed with a second analysis for all 137 antiferromagnets in our tests, so it is as sure as the calculated order and structure."}, "notes": ["The remaining notes are on the crystal's structure and ground state.", "r²SCAN puts the magnetic metals Cr, Fe and Co too low in energy beside many of their compounds, so one that has been made can seem unstable, most of all where that element is among its competing phases.", "r²SCAN can give a metal moments that are too large, or that the real one lacks, and can choose the wrong order."], "values": {"is_altermagnet": false, "largest_spin_moment_within_a_sphere_μB": 1.09}, "structure": {"cell": {"a": 3.75, "c": 3.984}, "sites": [["Co", "2e", 0, 0.5, 0.5], ["Ru", "1a", 0, 0, 0], ["Ga", "1c", 0.5, 0.5, 0], ["C", "1b", 0, 0, 0.5]], "relaxed_in": "r²SCAN", "starting_structure": "a calculated one from the Alexandria database"}, "ground_state": {"method": "r²SCAN", "program": "dft", "energy_above_hull_meV_per_atom": 134, "magnetic_order": "antiferromagnetic"}, "notes_on_the_results": {"notes": ["In the calculated order, spins are parallel out to 3.75 Å, and opposed in all of the Co–Co pairs at 3.98 Å and in all at 4.79 Å. The real crystal's pattern can be another.", "It isn't an altermagnet, since a translation takes one spin's atoms to the other's, which makes the two spins' bands the same at every k-point. None of the orders that were searched is one."]}}